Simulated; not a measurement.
{"step": "RhCl(PF3)2* → RhCl(PF3)* + PF3*", "covered_by": "Cl*, 10 in the cell, or 5.6 a nm²", "face": "Rh(211)", "about": "Part of a network of reactions for the thermal atomic layer deposition of Rh on itself. The slab was cut from the crystal at rev-vdW-DF2's lattice (a = 3.811 Å), and is 8.4 Å thick, with its lowest 50% of atoms held. It has (111) terraces three atoms wide, between (100) steps. In rev-vdW-DF2's tests of this slab with Cl, CO and an adatom, a finer k-mesh than the energies' moved an energy of adsorption by up to 0.02 eV (1.3%), a wider cell (where the site was the same) by 0.006 eV (0.4%), and more held layers by 0.03 eV (1.7%), where the percentages are of those energies' mean size. The clean slab has no moment in rev-vdW-DF2, but r²SCAN+rVV10 has a magnetic state that is 2 meV an atom lower, which isn't used.", "method": "Plane-wave PAW DFT in our DFT code. rev-vdW-DF2 made the structures and vibrations, from starts that learned potentials proposed, and r²SCAN+rVV10, optB88-vdW and RPBE are single points on those structures. optB88-vdW is close kin to rev-vdW-DF2, so their agreement shows little. RPBE has no dispersion, so it binds large fragments too weakly, to the slab and to each other. A star marks what is adsorbed. Energies are electronic, with no zero-point energy unless they say so. PET-MAD ran with D3 dispersion. The slab is Rh120, with its lowest 60 atoms held, in a cell of 1.78 nm² by 25 Å, with a dipole correction. Its k-mesh is 2×2 shifted for structures and 2×2 shifted for energies, which are extrapolated from a Gaussian smearing of 0.2 eV. Each energy had a search for lower electronic states. rev-vdW-DF2's also tested for a magnet, and the other methods have spin only where it found one. In a bond or a structure the slab's atoms are marked (s) and the layer's (l), and z is from the slab's highest atom under the layer alone. Atoms count as bonded within 1.22 times the sum of their covalent radii plus 0.1 Å, and hollows of different stacking aren't told apart. Wavenumbers are with the slab held still, so by the reduced mass the stretch of a bond to one of its atoms is too low, by up to about half where that atom is much the lighter. The layer is held still too, so the stretch of a heavy atom's bond to one of its light atoms can be several times too low. The layer's copies are spectators, and whatever the equation names is added to them. Every structure has that same count, which stay whole on the slab but are arranged anew, and its energy is taken against the layer alone, as its own search arranged it, which needn't be the lowest way. What is added can squeeze the spectators into the rest of a small cell, which can cost more than on a wide face at this coverage. Only a metal atom that is added, bare or in a complex, may bond to spectators, and not if one of its ligands is their like. Any other bond to one counts as another species, and so as another step. Whether such a layer would form, or last at a process's temperature, isn't tested here. Each reactant and product is at its lowest found, in a cell of its own with the whole layer. But RhCl(PF3)2* was sought by landing the free molecule, so a lower form may lie behind a barrier. A path may pass through such a form, and the values still count from the given one.", "the_layer_alone_in_rev-vdW-DF2": {"copies_by_their_bonds": {"Cl to 3 Rh": 6, "Cl to 2 Rh": 4}}, "search": "The learned potential PET-MAD began 18 scans and 40 guesses with the bonds half made, tried tops in 80 further arrangements of the spectators, and refined the lowest. DFT tried 3 of its lowest paths, and a lower one may exist. Moves between sites, of the spectators too, are taken to be faster than the step.", "known_errors": ["Against 15 barriers of small molecules on Ru, Rh, Ir and NiAl, derived from measurements (three are those of functionals that match molecular beams, one of them RPBE), the mean absolute error was 0.41 eV (46% of the mean size) in rev-vdW-DF2, 0.50 (55%) in r²SCAN+rVV10, 0.35 (39%) in optB88-vdW and 0.16 (18%) in RPBE. On average rev-vdW-DF2 put the 7 from the gas 0.56 eV (77%) too low, the 5 splittings on the surface 0.29 eV (31%) too low and the 3 recombinations 0.28 eV (22%) too high. In rev-vdW-DF2, 29 differences between them of over 0.2 eV (0.87 on average) were 58% off, and 86% had the right sign. So rev-vdW-DF2 missed our pass mark (0.2 eV and 25%, with differences under 50% off and 85% right in sign). RPBE met it. Trends between faces are barely tested. No measured case had a halogen, a precursor or a large ligand, or was on Mo or a silicide.", "In all 26 whole reactions that were checked against tabulated enthalpies (of metal halides, carbonyls and RuO₄), all four methods put the way from the gaseous precursor to the film too far uphill, by a mean 1.6 to 1.9 eV a molecule (47% to 57% of the mean size). Their spread doesn't show this error, and how it's shared among the steps is unknown.", "That check is of clean faces. Among spectators only two values were checked, water's binding among O on Ru and CO's barrier to burning among O on Rh (with 0.44 of a layer, against the measured 0.5), and the mean absolute error was 0.18 eV (20% of the mean size) in rev-vdW-DF2, 0.33 (37%) in r²SCAN+rVV10, 0.18 (21%) in optB88-vdW and 0.27 (30%) in RPBE. These are too few for a pass.", "A lower arrangement may exist. A fragment that is no step's reactant has seldom had such a start.", "Of 161 random states and tops on covered faces, a search twice as long from another seed found one lower by over 0.1 eV for 29 (18%), by 1.12 eV at most, and only a higher one for 25. It found one for 1 of the 2 that had none.", "In 14 random cases with no spin in the narrower cells, VASP's r²SCAN+rVV10 gave the saddles' heights over their two ends within 0.008 eV of this program's on average (1.0% of their mean size), and 0.04 eV at worst."], "outcome": "The top is a saddle that was converged on DFT's forces, with a negative curvature along its mode. DFT relaxations from its two sides gave the structures before and after it. Those could stop at 0.05 eV/Å, so either may be a shelf and no true minimum. The Rh–P distance is already 3.03 Å in the minimum before this saddle, as such a bond is stretched in the reactant too.", "top_above_the_reactants_eV": {"covered": {"rev-vdW-DF2": 0.05, "r²SCAN+rVV10": 0.05, "optB88-vdW": 0.05, "RPBE": 0.05, "range": "0.00 eV, of values near zero (0.00 eV without RPBE)"}}, "top_above_the_free_molecule_eV": {"covered": {"rev-vdW-DF2": -2.88, "r²SCAN+rVV10": -3.45, "optB88-vdW": -2.92, "RPBE": -0.23, "range": "3.22 eV, 136% of their mean size (0.57 eV without RPBE)", "signs": "agree"}}, "entrance": "PET-MAD pressed the molecule through the layer onto the slab and lifted it off in several ways, and DFT relaxed only the highest point of the lowest one or two, with the height of its centre held and springs that keep its bonds from stretching far, which can raise it. A point whose layer then moved by over 0.8 Å is passed over, so the easiest way in may be lower. It lay 3.5 Å from the slab, and at 0.25 eV against the free molecule in rev-vdW-DF2. It was still 1.5 Å above the layer there, so that energy probably comes from bending the molecule or rearranging the layer, which weren't told apart. It may be a real cost of getting ready to bind, or may be the search's. The layer moved by up to 0.5 Å in that relaxation, so a point further in may lie higher.", "rates": {"about": "By transition-state theory, at kT/h over the highest in free energy of the top and the two sides, with no tunnelling, diffusion or count of equivalent paths. Where two fragments meet, a constant is per site, and is to be multiplied by both coverages. The adsorbate's atoms vibrate harmonically on a rigid slab, with imaginary modes and those under 50 cm⁻¹ raised to that, which understates the entropy of what is loosely bound. They leave out the layer's own vibrations and the entropy of its arrangements. The products apart have no energy here, so no rise to them is counted.", "°C": [200, 300, 400], "forward": {"rev-vdW-DF2_zero_point_change_to_the_top_eV": 0.0, "rev-vdW-DF2_prefactor_over_the_top_at_300_°C_per_s": "1.3e+12", "log10_rate_constant_per_s": {"rev-vdW-DF2": [11.6, 11.7, 11.7], "r²SCAN+rVV10": [11.6, 11.7, 11.7], "optB88-vdW": [11.6, 11.7, 11.8], "RPBE": [11.6, 11.7, 11.7], "range": [0.0, 0.0, 0.1], "range_without_RPBE": [0.0, 0.0, 0.1]}}, "from_the_gas": {"about": "Of an ideal gas that is trapped at every collision, and then either leaves or takes this step, on 15 sites a nm². It assumes a free way to where the path begins, which may be a ready hole in the layer, so the real chance may be orders of magnitude lower.", "collisions_per_site_and_s_at_10_Pa": [4600.0, 4100.0, 3800.0], "log10_chance_per_collision_if_the_way_in_is_free": {"rev-vdW-DF2": [0.0, 0.0, 0.0], "r²SCAN+rVV10": [0.0, 0.0, 0.0], "optB88-vdW": [0.0, 0.0, 0.0], "RPBE": [-5.0, -5.2, -5.4], "range": [5.0, 5.2, 5.4], "range_without_RPBE": [0.0, 0.0, 0.0]}}}, "in_rev-vdW-DF2": {"apart": {"RhCl(PF3)2*": "Rh to 5 Rh; Cl to 1 Rh; P to 1 Rh"}, "along_the_path": {"before": {"eV_against_the_top_on_the_structures_mesh": -0.05, "parting_Rh1–P4_Å": 3.03, "bonded": "Rh to 5 Rh; Cl to 1 Rh; P to 1 Rh"}, "top": {"eV_against_the_top_on_the_structures_mesh": 0.0, "parting_Rh1–P4_Å": 3.22, "bonded": "Rh to 5 Rh; Cl to 1 Rh; P to 1 Rh"}, "after": {"eV_against_the_top_on_the_structures_mesh": -0.02, "parting_Rh1–P4_Å": 3.37, "bonded": "Rh to 5 Rh; Cl to 1 Rh; P to 1 Rh"}}, "at_the_top": {"bonds_to_the_slab_Å": {"Rh1–Rh(s)": [2.57, 2.58, 2.73, 2.77, 2.78], "Cl2–Rh(s)": [2.43], "P4–Rh(s)": [2.17]}, "own_bonds_Å": {"Rh1–Cl2": 2.35, "F3–P4": 1.57, "P4–F5": 1.58, "P4–F6": 1.58, "Rh1–P8": 2.19, "F7–P8": 1.58, "P8–F9": 1.58, "P8–F10": 1.58}, "bader_charge_e": -0.13, "bader_charges_e": {"Rh1": 0.11, "Cl2": -0.37, "F3": -0.79, "P4": 2.44, "F5": -0.8, "F6": -0.79, "F7": -0.79, "P8": 2.46, "F9": -0.81, "F10": -0.78}, "work_function_eV": {"the_layer_alone": 5.63, "with_it": 5.72}, "wavenumbers_cm-1": "27i 45 52 70 74 87 113 119 127 141 169 175 180 189 194 201 241 288 338 348 355 368 483 495 792 800 808 822 833 836", "to_the_nearest_spectators_Å": ["F6–Cl(l) 2.86", "F3–Cl(l) 3.19", "Cl2–Cl(l) 3.20"], "structure_Å": "Rh1 0.00 0.00 0.84; Cl2 1.90 1.09 1.67; F3 -1.87 2.50 3.01; P4 -2.57 1.30 2.28; F5 -2.11 0.17 3.27; F6 -4.02 1.44 2.90; F7 -1.18 -2.29 3.00; P8 0.06 -1.62 2.30; F9 0.83 -2.95 1.94; F10 0.86 -1.27 3.62; Rh(s) -0.21 1.60 -1.42; Rh(s) 0.30 -1.07 -1.49; Rh(s) 2.18 0.72 -0.71; Rh(s) -2.38 1.14 0.12; Rh(s) -1.87 -1.53 -0.05; Cl(l) -5.17 3.42 1.19; Cl(l) -1.99 5.31 1.51; Cl(l) 1.83 4.28 1.46"}}, "notes": ["On the clean face's lowest proposed path DFT found no saddle, as it only falls towards the products, so there is no top to compare."], "doubts": ["Some of these results are doubtful; see the notes after them."], "notes_on_the_results": {"doubts": ["In rev-vdW-DF2 1 of 6 starts of RhCl(PF3)2* didn't stay as they were. The lowest of those became RhCl(PF3)* + PF3*, 0.19 eV below the given state, which may be short-lived.", "On PET-MAD 9 of 56 starts of RhCl(PF3)2* broke up, so it may split where it reaches the slab, as most of those starts put it in a ready hole in the layer. Its state is only the lowest that stayed whole.", "RhCl(PF3)2* on the clean face is 0.16 eV higher in rev-vdW-DF2 in the lowest pose found with no bond past the usual limit.", "In rev-vdW-DF2 3 of 5 starts of RhCl(PF3)2* on the clean face didn't stay as they were. The lowest of those became Rh(PF3)* + PF3* + Cl*, 0.68 eV below the given state, which may be short-lived.", "On PET-MAD 63 of 112 starts of RhCl(PF3)2* on the clean face broke up, so it may split as it lands. Its state is only the lowest that stayed whole."]}, "run_times": ["a search for a fragment's layers with the learned potential PET-MAD (150 atoms): 5,695 s on 16 vCPUs (AMD EPYC).", "anneals by molecular dynamics, and relaxations with a learned potential, and not DFT (130 atoms): 65 s on one shared H100.", "relaxations with a learned potential, and not DFT (130 atoms): 1 s on one shared H100.", "rev-vdW-DF2 relaxation of a slab in our DFT code, 4 runs (130 atoms): 215 to 735 s each on 16 vCPUs (AMD EPYC, Intel Xeon).", "rev-vdW-DF2 single point on a slab in our DFT code, with a search for lower electronic states, 3 runs (130 to 140 atoms): 81 to 739 s each on 16 vCPUs (AMD EPYC, Intel Xeon).", "a search for a fragment's poses with the learned potential PET-MAD (130 atoms): 2,266 s on 16 vCPUs (AMD EPYC).", "a search for a step's saddles with the learned potential PET-MAD, 2 runs (130 to 140 atoms): 1,626 to 2,184 s each on 16 vCPUs (Intel Xeon).", "a search for a fragment's poses among spectators with the learned potential PET-MAD (140 atoms): 1,835 s on 16 vCPUs (AMD EPYC).", "rev-vdW-DF2 search for a saddle and its ends in our DFT code, with the learned potential PET-MAD choosing the steps, 4 runs (140 atoms): 557 to 2,827 s each on 16 vCPUs (AMD EPYC, Intel Xeon).", "r²SCAN+rVV10 single point on a slab in our DFT code, with a search for lower electronic states, 2 runs (130 to 140 atoms): 281 to 573 s each on 16 vCPUs (AMD EPYC).", "optB88-vdW single point on a slab in our DFT code, with a search for lower electronic states, 2 runs (130 to 140 atoms): 107 to 123 s each on 16 vCPUs (AMD EPYC).", "RPBE single point on a slab in our DFT code, with a search for lower electronic states, 2 runs (130 to 140 atoms): 69 to 97 s each on 16 vCPUs (AMD EPYC, Intel Xeon).", "rev-vdW-DF2 force constants of an adsorbate by finite differences in our DFT code, 2 runs (140 atoms): 2,027 to 4,129 s each on 16 vCPUs (AMD EPYC, Intel Xeon)."]}